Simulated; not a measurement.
{"material": "CuPd(110) on BaSO₄(001) (baryte structure)", "family": "metal films on oxides and halides", "design": {"metal": "CuPd(110)", "substrate": "BaSO4(001)"}, "interface": "CuPd(110) on BaSO₄(001) (baryte structure)", "metal_structure": "caesium chloride", "model": "A clean film on a clean face, at 0 K. It is strained to a common cell with at least six of its atoms to a layer, and never to a smaller one or a multiple of that, even where the two lattices match, so it usually meets the face at many different sites. The work of adhesion is the work to part them, or twice the metal's surface energy if that is less. The contact angle follows from it by the Young–Dupré equation.", "method": "r²SCAN+rVV10 with PAW at 450 eV, in the DFT code. The learned potential PET-MAD searched for the face's reconstruction and the film's placing, and DFT relaxed the lowest that it found, with the ceramic's lower half held and the film's outer layers rigid. There is no dipole correction. Each material's crystal and surface energy, and an insulator's band edges, were calculated once beforehand, and aren't among this design's timed runs.", "check_against_measurements": {"summary": "The work of adhesion was compared with published wetting, mostly read at second hand (Harding 1970, Ogino 1973, Li 1992, Gladkikh 2015, and others). Nearly all is of liquid drops, whose works were divided by 0.78, the median ratio of the liquids' measured tensions to the calculated surface energies. On 46 pairs, changes were 0.73 J/m² off, against 0.84 for predicting none, but changes of substrate alone were no better than predicting none, and Fe, Co and Ni on silica came out about 1 J/m² too low. So the least change is supported only for a change of metal. A single contact angle, fitted to all pairs, does better, at 0.60. Pairs that reacted in the laboratory were left out, though some are allowed here, such as Ti on MgO. The angle was not scored, and the height and the barrier are unchecked. Three pairs that were found later, on Y₂O₃ and BaTiO₃, were missed by 0.4 to 0.6 J/m², and leave those figures nearly as they are. Only 16 of the listed crystals were compared, so the rest are unchecked, as are films of Sb, Bi and compounds.", "properties": {"work of adhesion": {"bar": "missed, with an error in a change of 0.73 J/m² where at most 0.45 was allowed, and 73% of signs right where 80% were needed", "least_change_taken_as_resolved": "0.8 J/m²"}}, "failed": {"a work of adhesion's change between two substrates": "an error in a change of 0.68 J/m², against a bar of 0.45 and 0.60 for predicting no change"}}, "warnings": ["The film is perfectly ordered, and none of its elements is let gather at a face. Its contact angle is only formal."], "work_of_adhesion_J_per_m2": 0.58, "work_to_part_J_per_m2": 0.58, "work_to_part_before_sides_relax_J_per_m2": 0.63, "work_to_part_by_PET_MAD_J_per_m2": 0.37, "given_back_as_sides_relax_J_per_m2": {"film": 0.02, "ceramic": 0.03}, "contact_angle_degrees": 135, "metal_surface_energy_J_per_m2": 1.95, "ceramic_surface_energy_mean_of_both_faces_J_per_m2": 0.53, "first_layer_above_highest_ceramic_atom_angstrom": 2.05, "first_layer_to_nearest_ceramic_atom": {"Cu–O": {"least_angstrom": 2.11, "mean_angstrom": 2.97, "film_atoms": 11, "film_atoms_near_the_least": 3, "near_means_within_angstrom": 0.35}, "Cu–Ba": {"least_angstrom": 3.26, "mean_angstrom": 4.01, "film_atoms": 11, "film_atoms_near_the_least": 2, "near_means_within_angstrom": 0.35}, "Cu–S": {"least_angstrom": 3.09, "mean_angstrom": 3.97, "film_atoms": 11, "film_atoms_near_the_least": 2, "near_means_within_angstrom": 0.35}, "Pd–O": {"least_angstrom": 2.31, "mean_angstrom": 3.01, "film_atoms": 11, "film_atoms_near_the_least": 3, "near_means_within_angstrom": 0.35}, "Pd–Ba": {"least_angstrom": 3.1, "mean_angstrom": 3.97, "film_atoms": 11, "film_atoms_near_the_least": 2, "near_means_within_angstrom": 0.35}, "Pd–S": {"least_angstrom": 3.22, "mean_angstrom": 4.02, "film_atoms": 11, "film_atoms_near_the_least": 2, "near_means_within_angstrom": 0.35}}, "in_the_top_angstrom_of_a_cell_of_the_bare_face": "3 O, 1 Ba and 1 S", "area_angstrom2": 143.5, "film_principal_strains": [0.0691, -0.0189], "angle_as_laid_between_film_shortest_in_plane_bond_and_face_shortest_repeat_degrees": 0.0, "k_mesh": [5, 1, 1], "electron_barrier_with_HSE06_edges_eV": 4.3, "ceramic_HSE06_gap_on_its_mesh_eV": 8.26, "barrier_range_over_the_middle_atoms_eV": 0.18, "barrier_definition": "The bulk's HSE06 conduction edge, lined up on the electrostatic potential at the slab's middle atoms, less the slab's r²SCAN+rVV10 Fermi level. The range is the span of those atoms' line-ups. That span is between single sites of a thin, relaxed slab, and isn't the mean's error. In 173 test designs the innermost atoms alone moved the mean by at most about 0.25 eV.", "bulk_HSE06_and_r2SCAN_edges_seconds_on_16_CPUs": 94, "crystals": ["BaSO₄ is indexed in Pnma, with a = 8.848 Å, b = 5.408 Å, c = 7.126 Å, as DFT relaxed it. It started from the Crystallography Open Database's entry 8107510, which PET-MAD relaxed first.", "CuPd is indexed in Pm-3m, with a = 2.966 Å, as DFT relaxed it. It started from the Crystallography Open Database's entry 9008813, which PET-MAD relaxed first."], "structure_relaxed_by_PET_MAD": {"cell_angstrom": [[0.0, 5.408, 0.0], [-26.543, 0.0, 0.0], [0.0, 0.0, 32.831]], "elements": ["O", "O", "O", "O", "O", "O", "Ba", "Ba", "Ba", "O", "O", "O", "O", "O", "O", "S", "S", "S", "S", "S", "S", "O", "O", "O", "O", "O", "O", "Ba", "Ba", "Ba", "O", "O", "O", "O", "O", "O", "O", "O", "O", "O", "O", "O", "Ba", "Ba", "Ba", "O", "O", "O", "O", "O", "O", "S", "S", "S", "S", "S", "S", "O", "O", "O", "O", "O", "O", "Ba", "Ba", "Ba", "O", "O", "O", "O", "O", "O", "O", "O", "O", "O", "O", "O", "Ba", "Ba", "Ba", "O", "O", "O", "O", "O", "O", "S", "S", "S", "S", "S", "S", "O", "O", "O", "O", "O", "O", "Ba", "Ba", "Ba", "O", "O", "O", "O", "O", "O", "O", "O", "O", "O", "O", "O", "Ba", "Ba", "Ba", "O", "O", "O", "O", "O", "O", "S", "S", "S", "S", "S", "S", "O", "O", "O", "O", "O", "O", "Ba", "Ba", "Ba", "O", "O", "O", "O", "O", "O", "Pd", "Pd", "Pd", "Pd", "Pd", "Pd", "Pd", "Pd", "Pd", "Pd", "Pd", "Cu", "Cu", "Cu", "Cu", "Cu", "Cu", "Cu", "Cu", "Cu", "Cu", "Cu", "Pd", "Pd", "Pd", "Pd", "Pd", "Pd", "Pd", "Pd", "Pd", "Pd", "Pd", "Cu", "Cu", "Cu", "Cu", "Cu", "Cu", "Cu", "Cu", "Cu", "Cu", "Cu", "Pd", "Pd", "Pd", "Pd", "Pd", "Pd", "Pd", "Pd", "Pd", "Pd", "Pd", "Cu", "Cu", "Cu", "Cu", "Cu", "Cu", "Cu", "Cu", "Cu", "Cu", "Cu", "Pd", "Pd", "Pd", "Pd", "Pd", "Pd", "Pd", "Pd", "Pd", "Pd", "Pd", "Cu", "Cu", "Cu", "Cu", "Cu", "Cu", "Cu", "Cu", "Cu", "Cu", "Cu"], "positions_angstrom": [[-7.122, 1.111, 5.5], [-15.97, 1.111, 5.5], [-24.818, 1.111, 5.5], [-0.708, 0.878, 5.826], [-9.556, 0.878, 5.826], [-18.404, 0.878, 5.826], [-6.027, 3.875, 6.414], [-14.875, 3.875, 6.414], [-23.722, 3.875, 6.414], [-3.839, 0.068, 6.521], [-12.686, 0.068, 6.521], [-21.534, 0.068, 6.521], [-3.685, 2.506, 6.386], [-12.533, 2.506, 6.386], [-21.381, 2.506, 6.386], [-8.257, 1.113, 6.445], [-17.105, 1.113, 6.445], [-25.953, 1.113, 6.445], [-3.863, 1.338, 7.285], [-12.711, 1.338, 7.285], [-21.558, 1.338, 7.285], [-8.02, 0.027, 7.463], [-16.868, 0.027, 7.463], [-25.715, 0.027, 7.463], [-8.248, 2.423, 7.187], [-17.096, 2.423, 7.187], [-25.944, 2.423, 7.187], [-1.658, 4.076, 7.543], [-10.506, 4.076, 7.543], [-19.353, 4.076, 7.543], [-5.173, 1.474, 7.966], [-14.021, 1.474, 7.966], [-22.869, 1.474, 7.966], [-2.744, 1.321, 8.265], [-11.592, 1.321, 8.265], [-20.439, 1.321, 8.265], [-6.094, 4.061, 9.077], [-14.942, 4.061, 9.077], [-23.79, 4.061, 9.077], [-3.669, 4.02, 9.445], [-12.517, 4.02, 9.445], [-21.365, 4.02, 9.445], [-7.23, 1.331, 9.808], [-16.078, 1.331, 9.808], [-24.925, 1.331, 9.808], [-0.738, 5.271, 10.01], [-9.586, 5.271, 10.01], [-18.433, 5.271, 10.01], [-0.707, 2.868, 10.0], [-9.555, 2.868, 10.0], [-18.403, 2.868, 10.0], [-4.996, 4.044, 10.074], [-13.844, 4.044, 10.074], [-22.692, 4.044, 10.074], [-0.574, 4.069, 10.877], [-9.422, 4.069, 10.877], [-18.27, 4.069, 10.877], [-5.129, 5.255, 10.929], [-13.977, 5.255, 10.929], [-22.825, 5.255, 10.929], [-5.162, 2.846, 10.94], [-14.01, 2.846, 10.94], [-22.858, 2.846, 10.94], [-2.798, 1.37, 11.076], [-11.646, 1.37, 11.076], [-20.494, 1.37, 11.076], [-8.092, 4.083, 11.498], [-16.94, 4.083, 11.498], [-25.787, 4.083, 11.498], [-1.666, 4.056, 11.875], [-10.514, 4.056, 11.875], [-19.362, 4.056, 11.875], [-7.213, 1.382, 12.68], [-16.09, 1.356, 12.656], [-24.895, 1.346, 12.687], [-0.777, 1.351, 13.073], [-9.638, 1.332, 13.062], [-18.513, 1.371, 13.066], [-6.097, 4.058, 13.395], [-14.936, 4.094, 13.386], [-23.784, 4.072, 13.388], [-3.759, 0.154, 13.611], [-12.602, 0.209, 13.604], [-21.447, 0.158, 13.628], [-3.746, 2.567, 13.625], [-12.583, 2.622, 13.563], [-21.447, 2.574, 13.657], [-8.305, 1.364, 13.677], [-17.171, 1.375, 13.662], [-25.985, 1.36, 13.686], [-3.865, 1.356, 14.48], [-12.718, 1.431, 14.443], [-21.563, 1.356, 14.502], [-8.132, 0.163, 14.553], [-17.021, 0.185, 14.556], [-25.836, 0.167, 14.578], [-8.178, 2.57, 14.552], [-17.008, 2.594, 14.515], [-25.831, 2.577, 14.542], [-1.65, 4.069, 14.648], [-10.509, 4.118, 14.652], [-19.34, 4.072, 14.67], [-5.154, 1.36, 15.186], [-14.028, 1.455, 15.113], [-22.861, 1.346, 15.194], [-2.72, 1.343, 15.432], [-11.599, 1.445, 15.42], [-20.433, 1.343, 15.469], [-6.159, 4.059, 16.359], [-14.956, 4.162, 16.302], [-23.758, 4.05, 16.443], [-3.722, 4.059, 16.694], [-12.537, 4.167, 16.67], [-21.339, 4.087, 16.899], [-7.217, 1.368, 16.993], [-16.006, 1.431, 16.943], [-24.853, 1.401, 16.999], [-0.586, 5.281, 17.382], [-9.623, 5.347, 17.145], [-18.259, 5.258, 17.396], [-0.692, 2.873, 17.132], [-9.531, 2.935, 17.322], [-18.444, 2.86, 17.138], [-5.052, 4.065, 17.352], [-13.87, 4.145, 17.315], [-22.703, 4.074, 17.489], [-0.588, 3.988, 18.11], [-9.513, 4.205, 18.093], [-18.138, 3.954, 18.102], [-5.171, 5.294, 18.185], [-14.011, 5.346, 18.187], [-22.875, 5.308, 18.307], [-5.176, 2.848, 18.204], [-13.993, 2.908, 18.133], [-22.842, 2.857, 18.339], [-2.902, 1.353, 18.094], [-11.761, 1.446, 18.108], [-20.535, 1.318, 18.149], [-8.258, 4.333, 18.851], [-16.794, 3.76, 18.653], [-25.878, 3.828, 18.887], [-1.798, 3.941, 18.977], [-10.719, 4.225, 18.981], [-19.185, 3.912, 19.18], [-20.953, 4.991, 21.219], [-45.048, 6.968, 21.173], [-25.704, 6.563, 21.154], [-23.335, 8.323, 21.078], [-28.199, 4.522, 21.18], [-32.982, 5.943, 21.143], [-30.565, 7.791, 21.164], [-35.275, 4.019, 21.175], [-40.185, 5.484, 21.098], [-37.848, 7.263, 21.216], [-42.643, 3.456, 21.094], [-23.365, 5.631, 21.068], [-20.942, 7.655, 21.312], [-28.134, 7.174, 21.272], [-25.709, 3.886, 20.984], [-30.624, 5.101, 21.169], [-35.378, 6.75, 21.194], [-32.921, 3.205, 21.129], [-37.778, 4.535, 21.038], [-42.623, 6.176, 21.176], [-40.211, 8.188, 21.099], [-45.048, 4.301, 21.095], [-22.175, 6.572, 23.198], [-19.676, 3.313, 23.201], [-26.886, 8.274, 23.161], [-24.558, 4.706, 23.137], [-29.384, 6.122, 23.204], [-34.164, 7.697, 23.199], [-31.781, 4.174, 23.206], [-36.621, 5.639, 23.16], [-41.415, 7.207, 23.165], [-39.001, 3.72, 23.154], [-43.864, 5.183, 23.165], [-22.158, 3.861, 23.162], [-19.712, 6.019, 23.194], [-26.944, 5.549, 23.157], [-24.514, 7.444, 23.187], [-29.353, 3.421, 23.176], [-34.176, 5.008, 23.207], [-31.783, 6.877, 23.191], [-36.579, 8.384, 23.144], [-41.428, 4.486, 23.127], [-39.045, 6.381, 23.216], [-43.822, 7.912, 23.179], [-20.914, 4.954, 25.233], [-45.044, 6.92, 25.233], [-25.74, 6.429, 25.233], [-23.327, 8.395, 25.233], [-28.153, 4.462, 25.233], [-32.979, 5.937, 25.233], [-30.566, 7.904, 25.233], [-35.392, 3.97, 25.233], [-40.218, 5.445, 25.233], [-37.805, 7.412, 25.233], [-42.632, 3.479, 25.233], [-23.327, 5.691, 25.233], [-20.914, 7.658, 25.233], [-28.153, 7.166, 25.233], [-25.74, 3.725, 25.233], [-30.566, 5.2, 25.233], [-35.392, 6.674, 25.233], [-32.979, 3.233, 25.233], [-37.805, 4.708, 25.233], [-42.631, 6.183, 25.233], [-40.218, 8.149, 25.233], [-45.044, 4.216, 25.233], [-22.121, 6.674, 27.331], [-19.708, 3.233, 27.331], [-26.947, 8.149, 27.331], [-24.534, 4.708, 27.331], [-29.36, 6.183, 27.331], [-34.186, 7.658, 27.331], [-31.773, 4.216, 27.331], [-36.599, 5.691, 27.331], [-41.425, 7.166, 27.331], [-39.012, 3.725, 27.331], [-43.838, 5.2, 27.331], [-22.121, 3.971, 27.331], [-19.708, 5.937, 27.331], [-26.947, 5.446, 27.331], [-24.534, 7.412, 27.331], [-29.36, 3.479, 27.331], [-34.186, 4.954, 27.331], [-31.773, 6.92, 27.331], [-36.599, 8.395, 27.331], [-41.425, 4.462, 27.331], [-39.012, 6.429, 27.331], [-43.838, 7.904, 27.331]]}, "structure_relaxed_by_DFT": {"cell_angstrom": [[0.0, 5.408, 0.0], [-26.543, 0.0, 0.0], [0.0, 0.0, 32.831]], "elements": ["O", "O", "O", "O", "O", "O", "Ba", "Ba", "Ba", "O", "O", "O", "O", "O", "O", "S", "S", "S", "S", "S", "S", "O", "O", "O", "O", "O", "O", "Ba", "Ba", "Ba", "O", "O", "O", "O", "O", "O", "O", "O", "O", "O", "O", "O", "Ba", "Ba", "Ba", "O", "O", "O", "O", "O", "O", "S", "S", "S", "S", "S", "S", "O", "O", "O", "O", "O", "O", "Ba", "Ba", "Ba", "O", "O", "O", "O", "O", "O", "O", "O", "O", "O", "O", "O", "Ba", "Ba", "Ba", "O", "O", "O", "O", "O", "O", "S", "S", "S", "S", "S", "S", "O", "O", "O", "O", "O", "O", "Ba", "Ba", "Ba", "O", "O", "O", "O", "O", "O", "O", "O", "O", "O", "O", "O", "Ba", "Ba", "Ba", "O", "O", "O", "O", "O", "O", "S", "S", "S", "S", "S", "S", "O", "O", "O", "O", "O", "O", "Ba", "Ba", "Ba", "O", "O", "O", "O", "O", "O", "Pd", "Pd", "Pd", "Pd", "Pd", "Pd", "Pd", "Pd", "Pd", "Pd", "Pd", "Cu", "Cu", "Cu", "Cu", "Cu", "Cu", "Cu", "Cu", "Cu", "Cu", "Cu", "Pd", "Pd", "Pd", "Pd", "Pd", "Pd", "Pd", "Pd", "Pd", "Pd", "Pd", "Cu", "Cu", "Cu", "Cu", "Cu", "Cu", "Cu", "Cu", "Cu", "Cu", "Cu", "Pd", "Pd", "Pd", "Pd", "Pd", "Pd", "Pd", "Pd", "Pd", "Pd", "Pd", "Cu", "Cu", "Cu", "Cu", "Cu", "Cu", "Cu", "Cu", "Cu", "Cu", "Cu", "Pd", "Pd", "Pd", "Pd", "Pd", "Pd", "Pd", "Pd", "Pd", "Pd", "Pd", "Cu", "Cu", "Cu", "Cu", "Cu", "Cu", "Cu", "Cu", "Cu", "Cu", "Cu"], "positions_angstrom": [[-7.122, 1.111, 5.5], [-15.97, 1.111, 5.5], [-24.818, 1.111, 5.5], [-0.708, 0.878, 5.826], [-9.556, 0.878, 5.826], [-18.404, 0.878, 5.826], [-6.027, 3.875, 6.414], [-14.875, 3.875, 6.414], [-23.722, 3.875, 6.414], [-3.839, 0.068, 6.521], [-12.686, 0.068, 6.521], [-21.534, 0.068, 6.521], [-3.685, 2.506, 6.386], [-12.533, 2.506, 6.386], [-21.381, 2.506, 6.386], [-8.257, 1.113, 6.445], [-17.105, 1.113, 6.445], [-25.953, 1.113, 6.445], [-3.863, 1.338, 7.285], [-12.711, 1.338, 7.285], [-21.558, 1.338, 7.285], [-8.02, 0.027, 7.463], [-16.868, 0.027, 7.463], [-25.715, 0.027, 7.463], [-8.248, 2.423, 7.187], [-17.096, 2.423, 7.187], [-25.944, 2.423, 7.187], [-1.658, 4.076, 7.543], [-10.506, 4.076, 7.543], [-19.353, 4.076, 7.543], [-5.173, 1.474, 7.966], [-14.021, 1.474, 7.966], [-22.869, 1.474, 7.966], [-2.744, 1.321, 8.265], [-11.592, 1.321, 8.265], [-20.439, 1.321, 8.265], [-6.094, 4.061, 9.077], [-14.942, 4.061, 9.077], [-23.79, 4.061, 9.077], [-3.669, 4.02, 9.445], [-12.517, 4.02, 9.445], [-21.365, 4.02, 9.445], [-7.23, 1.331, 9.808], [-16.078, 1.331, 9.808], [-24.925, 1.331, 9.808], [-0.738, 5.271, 10.01], [-9.586, 5.271, 10.01], [-18.433, 5.271, 10.01], [-0.707, 2.868, 10.0], [-9.555, 2.868, 10.0], [-18.403, 2.868, 10.0], [-4.996, 4.044, 10.074], [-13.844, 4.044, 10.074], [-22.692, 4.044, 10.074], [-0.574, 4.069, 10.877], [-9.422, 4.069, 10.877], [-18.27, 4.069, 10.877], [-5.129, 5.255, 10.929], [-13.977, 5.255, 10.929], [-22.825, 5.255, 10.929], [-5.162, 2.846, 10.94], [-14.01, 2.846, 10.94], [-22.858, 2.846, 10.94], [-2.798, 1.37, 11.076], [-11.646, 1.37, 11.076], [-20.494, 1.37, 11.076], [-8.092, 4.083, 11.498], [-16.94, 4.083, 11.498], [-25.787, 4.083, 11.498], [-1.666, 4.056, 11.875], [-10.514, 4.056, 11.875], [-19.362, 4.056, 11.875], [-7.182, 1.377, 12.643], [-16.052, 1.363, 12.626], [-24.87, 1.356, 12.651], [-0.752, 1.356, 13.014], [-9.608, 1.334, 12.998], [-18.476, 1.366, 13.001], [-6.07, 4.059, 13.423], [-14.914, 4.084, 13.412], [-23.761, 4.073, 13.426], [-3.729, 0.159, 13.579], [-12.583, 0.201, 13.573], [-21.424, 0.165, 13.601], [-3.72, 2.567, 13.585], [-12.557, 2.608, 13.537], [-21.424, 2.575, 13.621], [-8.283, 1.362, 13.634], [-17.144, 1.373, 13.624], [-25.968, 1.364, 13.646], [-3.854, 1.361, 14.449], [-12.707, 1.419, 14.42], [-21.547, 1.363, 14.476], [-8.122, 0.164, 14.509], [-16.998, 0.181, 14.508], [-25.824, 0.17, 14.529], [-8.162, 2.567, 14.505], [-16.996, 2.585, 14.483], [-25.824, 2.575, 14.506], [-1.639, 4.073, 14.679], [-10.497, 4.109, 14.668], [-19.331, 4.08, 14.702], [-5.163, 1.365, 15.116], [-14.029, 1.447, 15.064], [-22.855, 1.357, 15.149], [-2.731, 1.355, 15.42], [-11.6, 1.425, 15.405], [-20.425, 1.355, 15.447], [-6.18, 4.059, 16.269], [-14.971, 4.151, 16.218], [-23.773, 4.054, 16.312], [-3.739, 4.09, 16.539], [-12.546, 4.125, 16.532], [-21.348, 4.1, 16.719], [-7.223, 1.366, 17.005], [-16.017, 1.413, 16.972], [-24.867, 1.4, 17.026], [-0.619, 5.244, 17.208], [-9.64, 5.363, 17.081], [-18.327, 5.253, 17.23], [-0.731, 2.83, 17.098], [-9.573, 2.948, 17.206], [-18.452, 2.842, 17.105], [-5.046, 4.065, 17.234], [-13.861, 4.132, 17.208], [-22.694, 4.079, 17.336], [-0.608, 3.995, 18.02], [-9.536, 4.202, 18.012], [-18.167, 3.993, 18.013], [-5.165, 5.279, 18.083], [-13.97, 5.345, 18.061], [-22.858, 5.306, 18.159], [-5.136, 2.837, 18.065], [-13.987, 2.91, 18.04], [-22.816, 2.86, 18.179], [-2.887, 1.31, 18.14], [-11.742, 1.466, 18.145], [-20.528, 1.321, 18.184], [-8.27, 4.292, 18.75], [-16.811, 3.877, 18.548], [-25.89, 3.882, 18.775], [-1.812, 4.004, 18.888], [-10.732, 4.221, 18.9], [-19.206, 3.984, 19.085], [-20.974, 4.973, 21.193], [-45.048, 6.941, 21.152], [-25.733, 6.519, 21.124], [-23.33, 8.321, 21.078], [-28.179, 4.54, 21.13], [-32.981, 5.968, 21.128], [-30.568, 7.796, 21.154], [-35.279, 4.007, 21.121], [-40.195, 5.463, 21.095], [-37.854, 7.276, 21.191], [-42.658, 3.473, 21.079], [-23.382, 5.628, 21.073], [-20.928, 7.648, 21.288], [-28.139, 7.195, 21.252], [-25.71, 3.831, 20.967], [-30.627, 5.095, 21.171], [-35.393, 6.722, 21.184], [-32.908, 3.246, 21.126], [-37.785, 4.539, 21.054], [-42.625, 6.188, 21.155], [-40.227, 8.175, 21.108], [-45.085, 4.267, 21.07], [-22.18, 6.586, 23.164], [-19.67, 3.292, 23.169], [-26.89, 8.252, 23.129], [-24.563, 4.689, 23.114], [-29.387, 6.14, 23.167], [-34.165, 7.688, 23.158], [-31.784, 4.18, 23.185], [-36.628, 5.641, 23.131], [-41.418, 7.182, 23.142], [-39.006, 3.709, 23.137], [-43.871, 5.175, 23.129], [-22.152, 3.878, 23.146], [-19.726, 5.995, 23.161], [-26.96, 5.515, 23.136], [-24.527, 7.417, 23.147], [-29.345, 3.451, 23.138], [-34.191, 4.988, 23.165], [-31.786, 6.88, 23.168], [-36.572, 8.391, 23.107], [-41.438, 4.462, 23.11], [-39.045, 6.379, 23.182], [-43.816, 7.898, 23.146], [-20.92, 4.949, 25.182], [-45.05, 6.915, 25.182], [-25.746, 6.424, 25.182], [-23.333, 8.39, 25.182], [-28.159, 4.457, 25.182], [-32.985, 5.932, 25.182], [-30.572, 7.899, 25.182], [-35.398, 3.966, 25.182], [-40.224, 5.44, 25.182], [-37.811, 7.407, 25.182], [-42.637, 3.474, 25.182], [-23.333, 5.686, 25.182], [-20.92, 7.653, 25.182], [-28.159, 7.161, 25.182], [-25.746, 3.72, 25.182], [-30.572, 5.195, 25.182], [-35.398, 6.67, 25.182], [-32.985, 3.228, 25.182], [-37.811, 4.703, 25.182], [-42.637, 6.178, 25.182], [-40.224, 8.144, 25.182], [-45.05, 4.211, 25.182], [-22.126, 6.67, 27.28], [-19.713, 3.228, 27.28], [-26.952, 8.144, 27.28], [-24.539, 4.703, 27.28], [-29.365, 6.178, 27.28], [-34.191, 7.653, 27.28], [-31.778, 4.211, 27.28], [-36.604, 5.686, 27.28], [-41.43, 7.161, 27.28], [-39.017, 3.72, 27.28], [-43.844, 5.195, 27.28], [-22.126, 3.966, 27.28], [-19.713, 5.932, 27.28], [-26.952, 5.44, 27.28], [-24.539, 7.407, 27.28], [-29.365, 3.474, 27.28], [-34.191, 4.949, 27.28], [-31.778, 6.915, 27.28], [-36.604, 8.39, 27.28], [-41.43, 4.457, 27.28], [-39.017, 6.424, 27.28], [-43.843, 7.899, 27.28]]}, "run_times": ["search of a film's placings with PET-MAD (232 atoms): 314 s on 16 vCPUs (Intel Xeon).", "r²SCAN+rVV10 relaxation of a slab (232 atoms): 897 s on 60 vCPUs (Intel Xeon).", "r²SCAN+rVV10 relaxation of a slab, 4 runs (88 to 144 atoms): 79 to 426 s each on 16 vCPUs (AMD EPYC, Intel Xeon).", "r²SCAN+rVV10 levels of a slab (232 atoms): 129 s on 60 vCPUs (AMD EPYC)."]}